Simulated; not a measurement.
{"formula": "C4H16Cd2O15S", "space_group": "C2/c", "property": "electric field gradients and quadrupole couplings", "method": {"name": "r²SCAN+rVV10", "program": "dft", "known_error": "In our tests on 74 crystals, 83 quadrupole couplings of various elements lay typically 10% from the measured ones, and within 25% four times in five, though small ones can be far off."}, "notes": ["The gradients are for atoms at rest. Vzz is the tensor's principal value of largest size. A coupling is the size of eQVzz/h, for the isotope's tabulated quadrupole moment Q (Stone, IAEA, INDC(NDS)-0833, 2021). A site's number counts its element's sites in the structure's order.", "Our tests had no ²H. Where water or a CH₃, NH₃ or NH₄ group turns, a measured coupling is an average, and can be far smaller.", "The remaining notes are on the crystal's structure and ground state.", "The gap in r²SCAN+rVV10 is typically 20 to 30% too narrow, by our tests."], "caution": "Some of these results are doubtful; see the notes after them.", "structure": {"cell": {"a": 12.927, "b": 8.439, "c": 13.576, "beta": 106.58}, "sites": [["Cd", "8f", 0.2252, 0.1163, 0.1712], ["H", "8f", 0.053, 0.3471, 0.2373], ["H", "8f", 0.0406, 0.2033, 0.5069], ["H", "8f", 0.0656, 0.4416, 0.8354], ["H", "8f", 0.078, 0.2554, 0.8496], ["H", "8f", 0.1128, -0.009, 0.4512], ["H", "8f", 0.1573, 0.272, 0.4773], ["H", "8f", 0.1354, 0.3392, 0.0013], ["H", "8f", 0.1526, 0.4298, 0.1053], ["C", "8f", 0.1285, 0.1913, 0.5272], ["C", "8f", 0.1752, 0.2452, 0.6368], ["O", "4e", 0, 0.4206, 0.25], ["O", "8f", 0.023, 0.077, 0.8428], ["O", "8f", 0.0939, 0.1278, 0.2545], ["O", "8f", 0.1149, 0.3574, 0.8722], ["O", "8f", 0.1602, 0.0327, 0.5163], ["O", "8f", 0.143, 0.3233, 0.0748], ["O", "8f", 0.1583, 0.3858, 0.6592], ["O", "8f", 0.2305, 0.1504, 0.7031], ["S", "4e", 0, 0.0249, 0.25]], "relaxed_in": "r²SCAN+rVV10", "starting_structure": "a measured one from the Crystallography Open Database"}, "values": {"sites": {"Cd": {"Vzz_1e21_V_per_m2": -3.81, "asymmetry": 0.39}, "H1": {"Vzz_1e21_V_per_m2": 3.77, "asymmetry": 0.11, "isotope": "2H", "quadrupole_coupling_size_MHz": 0.26, "highest_NQR_line_MHz": 0.202}, "H2": {"Vzz_1e21_V_per_m2": 2.63, "asymmetry": 0.09, "isotope": "2H", "quadrupole_coupling_size_MHz": 0.181, "highest_NQR_line_MHz": 0.14}, "H3": {"Vzz_1e21_V_per_m2": 3.04, "asymmetry": 0.11, "isotope": "2H", "quadrupole_coupling_size_MHz": 0.21, "highest_NQR_line_MHz": 0.163}, "H4": {"Vzz_1e21_V_per_m2": 3.05, "asymmetry": 0.11, "isotope": "2H", "quadrupole_coupling_size_MHz": 0.211, "highest_NQR_line_MHz": 0.164}, "H5": {"Vzz_1e21_V_per_m2": 3.14, "asymmetry": 0.18, "isotope": "2H", "quadrupole_coupling_size_MHz": 0.217, "highest_NQR_line_MHz": 0.173}, "H6": {"Vzz_1e21_V_per_m2": 2.63, "asymmetry": 0.08, "isotope": "2H", "quadrupole_coupling_size_MHz": 0.182, "highest_NQR_line_MHz": 0.14}, "H7": {"Vzz_1e21_V_per_m2": 3.25, "asymmetry": 0.15, "isotope": "2H", "quadrupole_coupling_size_MHz": 0.225, "highest_NQR_line_MHz": 0.177}, "H8": {"Vzz_1e21_V_per_m2": 3.33, "asymmetry": 0.14, "isotope": "2H", "quadrupole_coupling_size_MHz": 0.23, "highest_NQR_line_MHz": 0.181}, "C1": {"Vzz_1e21_V_per_m2": 3.79, "asymmetry": 0.25}, "C2": {"Vzz_1e21_V_per_m2": 4.1, "asymmetry": 0.39}, "O1": {"Vzz_1e21_V_per_m2": -13.1, "asymmetry": 0.81, "Vzz_axis": "at 90° to the line to its nearest atom, an H", "isotope": "17O", "quadrupole_coupling_size_MHz": 8.12, "highest_NQR_line_MHz": 2.22}, "O2": {"Vzz_1e21_V_per_m2": 13.4, "asymmetry": 0.12, "Vzz_axis": "towards a neighbouring S", "isotope": "17O", "quadrupole_coupling_size_MHz": 8.32, "highest_NQR_line_MHz": 2.49}, "O3": {"Vzz_1e21_V_per_m2": 13.6, "asymmetry": 0.12, "Vzz_axis": "towards a neighbouring S", "isotope": "17O", "quadrupole_coupling_size_MHz": 8.43, "highest_NQR_line_MHz": 2.52}, "O4": {"Vzz_1e21_V_per_m2": -10.8, "asymmetry": 0.87, "Vzz_axis": "at 86° to the line to its nearest atom, an H", "isotope": "17O", "quadrupole_coupling_size_MHz": 6.7, "highest_NQR_line_MHz": 1.81}, "O5": {"Vzz_1e21_V_per_m2": -16.5, "asymmetry": 0.86, "Vzz_axis": "at 86° to the line to its nearest atom, an H", "isotope": "17O", "quadrupole_coupling_size_MHz": 10.2, "highest_NQR_line_MHz": 2.77}, "O6": {"Vzz_1e21_V_per_m2": -13.4, "asymmetry": 0.61, "Vzz_axis": "at 86° to the line to its nearest atom, an H", "isotope": "17O", "quadrupole_coupling_size_MHz": 8.3, "highest_NQR_line_MHz": 2.34}, "O7": {"Vzz_1e21_V_per_m2": -10.3, "asymmetry": 0.89, "Vzz_axis": "at 87° to its shortest bond (to C)", "isotope": "17O", "quadrupole_coupling_size_MHz": 6.41, "highest_NQR_line_MHz": 1.73}, "O8": {"Vzz_1e21_V_per_m2": -9.62, "asymmetry": 0.91, "Vzz_axis": "at 90° to its shortest bond (to C)", "isotope": "17O", "quadrupole_coupling_size_MHz": 5.96, "highest_NQR_line_MHz": 1.6}, "S": {"Vzz_1e21_V_per_m2": -0.31, "asymmetry": 0.5, "isotope": "33S", "quadrupole_coupling_size_MHz": 0.527, "highest_NQR_line_MHz": 0.274}}}, "ground_state": {"method": "r²SCAN+rVV10", "program": "dft", "energy_above_hull_meV_per_atom": 72, "magnetic_order": "none"}, "notes_on_the_results": {"notes": ["By Löwdin's projections, O2's p orbital along the axis of Vzz holds 1.45 electrons, and the two across it 1.79 each on average; O3's p orbital along the axis of Vzz holds 1.47 electrons, and the two across it 1.80 each on average; O5's p orbital along the axis of Vzz holds 1.93 electrons, and the two across it 1.51 each on average. These counts move charge from anions to cations, so they compare only between sites with like neighbours, and to about 0.03 electron. In our tests such counts followed large changes of a gradient, but not always those of about 10%.", "Where the asymmetry is near 1, Vzz's sign and axis say little.", "The remaining notes are on the crystal's structure and ground state.", "The crystal's relaxation moved far from the starting structure.", "Its volume ends 7% smaller than in the measured structure from which it began. The calculation leaves out thermal and zero-point expansion."]}, "run_times": {"this_property": ["r²SCAN+rVV10 single point with electric field gradients (76 atoms, 64 k-points): 23 s on 16 vCPUs (AMD EPYC).", "r²SCAN+rVV10 single point (76 atoms, 64 k-points): 52 s on 16 vCPUs (AMD EPYC).", "Together these used 20 vCPU-minutes."]}}